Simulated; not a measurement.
{"formula": "RbScGa2Cl6", "space_group": "R3", "property": "Bader charges", "method": {"name": "r²SCAN+rVV10, with Bader's analysis of the density", "program": "our DFT code", "known_error": "In our tests on over 100 crystals, our DFT code's and VASP's mean charges of an element differed by 0.01 e in the median, and by about 0.3 e at most, in perchlorates, where our DFT code's match a calculation with all the electrons."}, "notes": ["A Bader charge is not an oxidation state: in a salt it's usually smaller, and in an alloy it also counts how the atoms share the space.", "Our own script averages the atoms' charges, and gives any maximum of the density on a bond between two like atoms of a non-metal or metalloid to those atoms.", "The remaining notes are on the crystal's structure and ground state.", "The gap of a halide in r²SCAN+rVV10 is typically 25 to 35% too narrow, by our tests."], "values": {"mean_charges_e": {"Rb": 0.87, "Sc": 2.01, "Ga": 0.76, "Cl": -0.73}, "mean_basin_volumes_Å3": {"Rb": 27.6, "Sc": 9.8, "Ga": 25.2, "Cl": 33.3}}, "structure": {"cell": {"a": 7.464, "c": 18.287}, "sites": [["Rb", "3a", 0, 0, 0], ["Sc", "3a", 0, 0, 0.4822], ["Ga", "3a", 0, 0, 0.2774], ["Ga", "3a", 0, 0, 0.7913], ["Cl", "9b", 0.0304, 0.2928, 0.5541], ["Cl", "9b", 0.0286, 0.7528, 0.3937]], "relaxed_in": "r²SCAN+rVV10", "starting_structure": "a calculated one from the Alexandria database"}, "ground_state": {"method": "r²SCAN+rVV10", "program": "our DFT code", "energy_above_hull_meV_per_atom": 143, "magnetic_order": "none"}, "notes_on_the_results": {"notes": ["The basins leave out 2% of the cell, where the density is under 0.001 electrons per bohr³."]}, "run_times": {"this_property": ["Our DFT code, r²SCAN+rVV10 single point with Bader charges (10 atoms, 5×5×5 k-mesh): 16 s on 4 vCPUs (AMD EPYC)."]}}